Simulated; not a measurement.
{"formula": "SrGe3S4", "space_group": "Pm", "property": "infrared spectrum", "method": {"name": "r²SCAN, from the harmonic vibrations at Γ and the Born charges", "program": "dft", "known_error": "In our tests of r²SCAN on 200 measured infrared and Raman lines of 41 crystals, half of the frequencies were within 1.6% and nine in ten within 7%, soft ones worst, but no intensity was compared with a measurement."}, "notes": ["By symmetry, the optical modes are 14A′ + 7A″, seen in both Raman and infrared spectra.", "Only a few kinds of bond are examined in naming a mode's motion, so it may also stretch others.", "The lines are at their harmonic, transverse frequencies. Stability away from Γ wasn't calculated. Intensities are areas, averaged over directions and for a mole of the formula as it's written. A relative one has the largest as 100. Brackets give the direction of the field that is absorbed. Only the main shares of the kinetic energy are given."], "values": {"infrared_active_lines": 21, "strongest_line_cm-1": 198, "its_intensity_km_per_mol": 1078, "total_intensity_km_per_mol": 4019, "highest_polar_longitudinal_frequency_cm-1": 361, "lines": [{"frequency_cm-1": 48, "symmetry": "A′ (⊥ b)", "relative_intensity": 8, "raman_active": true, "kinetic_energy": "Ge 56%, S 35%"}, {"frequency_cm-1": 60, "symmetry": "A″ (∥ b)", "relative_intensity": 0, "raman_active": true, "kinetic_energy": "Ge 65%, Sr 19%, S 17%"}, {"frequency_cm-1": 69, "symmetry": "A′ (⊥ b)", "relative_intensity": 0, "raman_active": true, "kinetic_energy": "Sr 39%, Ge 36%, S 24%"}, {"frequency_cm-1": 74, "symmetry": "A″ (∥ b)", "relative_intensity": 1, "raman_active": true, "kinetic_energy": "Ge 75%, S 22%"}, {"frequency_cm-1": 84, "symmetry": "A″ (∥ b)", "relative_intensity": 2, "raman_active": true, "kinetic_energy": "Ge 45%, Sr 38%, S 17%"}, {"frequency_cm-1": 99, "symmetry": "A′ (⊥ b)", "relative_intensity": 2, "raman_active": true, "kinetic_energy": "Ge 57%, S 30%"}, {"frequency_cm-1": 111, "symmetry": "A′ (⊥ b)", "relative_intensity": 2, "raman_active": true, "kinetic_energy": "Ge 74%, S 26%"}, {"frequency_cm-1": 126, "symmetry": "A′ (⊥ b)", "relative_intensity": 2, "raman_active": true, "kinetic_energy": "Ge 75%, S 18%"}, {"frequency_cm-1": 130, "symmetry": "A′ (⊥ b)", "relative_intensity": 17, "raman_active": true, "kinetic_energy": "Sr 69%, Ge 19%"}, {"frequency_cm-1": 178, "symmetry": "A′ (⊥ b)", "relative_intensity": 18, "raman_active": true, "kinetic_energy": "S 71%, Ge 28%"}, {"frequency_cm-1": 183, "symmetry": "A″ (∥ b)", "relative_intensity": 52, "raman_active": true, "kinetic_energy": "S 78%, Ge 22%", "motion": "stretches Ge–S"}, {"frequency_cm-1": 198, "symmetry": "A″ (∥ b)", "relative_intensity": 100, "raman_active": true, "kinetic_energy": "S 68%, Ge 32%", "motion": "stretches Ge–S"}, {"frequency_cm-1": 214, "symmetry": "A″ (∥ b)", "relative_intensity": 7, "raman_active": true, "kinetic_energy": "S 79%, Sr 19%"}, {"frequency_cm-1": 221, "symmetry": "A″ (∥ b)", "relative_intensity": 6, "raman_active": true, "kinetic_energy": "S 89%", "motion": "stretches Ge–S"}, {"frequency_cm-1": 222, "symmetry": "A′ (⊥ b)", "relative_intensity": 18, "raman_active": true, "kinetic_energy": "S 80%, Sr 17%"}, {"frequency_cm-1": 255, "symmetry": "A′ (⊥ b)", "relative_intensity": 29, "raman_active": true, "kinetic_energy": "S 71%, Ge 28%"}, {"frequency_cm-1": 259, "symmetry": "A′ (⊥ b)", "relative_intensity": 14, "raman_active": true, "kinetic_energy": "S 63%, Ge 37%", "motion": "stretches Ge–S"}, {"frequency_cm-1": 270, "symmetry": "A′ (⊥ b)", "relative_intensity": 28, "raman_active": true, "kinetic_energy": "S 82%, Ge 18%", "motion": "stretches Ge–S"}, {"frequency_cm-1": 282, "symmetry": "A′ (⊥ b)", "relative_intensity": 24, "raman_active": true, "kinetic_energy": "S 73%, Ge 26%", "motion": "stretches Ge–S"}, {"frequency_cm-1": 313, "symmetry": "A′ (⊥ b)", "relative_intensity": 38, "raman_active": true, "kinetic_energy": "S 79%, Ge 21%", "motion": "stretches Ge–S"}, {"frequency_cm-1": 356, "symmetry": "A′ (⊥ b)", "relative_intensity": 3, "raman_active": true, "kinetic_energy": "S 77%, Ge 22%", "motion": "stretches Ge–S"}]}, "structure": {"cell": {"a": 4.3, "b": 3.817, "c": 10.921, "beta": 91.49}, "sites": [["Sr", "1a", 0, 0, 0], ["Ge", "1a", 0.1774, 0, 0.5161], ["Ge", "1b", 0.5338, 0.5, 0.7159], ["Ge", "1b", 0.7737, 0.5, 0.2359], ["S", "1a", 0.4273, 0, 0.2316], ["S", "1a", 0.9023, 0, 0.7154], ["S", "1b", 0.4946, 0.5, 0.9287], ["S", "1b", 0.8477, 0.5, 0.4481]], "relaxed_in": "r²SCAN", "starting_structure": "a calculated one from the Open Quantum Materials Database"}, "ground_state": {"method": "r²SCAN", "program": "dft", "energy_above_hull_meV_per_atom": 103, "magnetic_order": "none"}, "notes_on_the_results": {"notes": ["The Born charges, as means over directions and each element's atoms, are 2.79 for Sr, 2.59 for Ge and −2.64 for S. A line's dipole needn't follow from the mean Born charges, since their principal values run from 2.18 to 3.52 for Sr, from 0.94 to 3.67 for Ge and from −4.10 to −1.15 for S.", "The remaining notes are on the crystal's structure and ground state.", "At its size, the gap in r²SCAN is typically 20 to 40% too narrow, by our tests, and can be under half the real one."]}, "run_times": {"this_property": ["r²SCAN DFPT Γ-point phonons, permittivity and Born charges with their ground state (8 atoms, 120 k-points, 360-point k-mesh for the density and further k-points of its own for the field's response): 2.7 min on 16 vCPUs (Intel Xeon)."]}}